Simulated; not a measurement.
{"what": "Modifying a surface, as before an etch: added F, on bare GaN(10-10)", "coverage": "6 F atoms in the cell, which is 6.1 per nm², or 1 for each (1×1) cell of the unreconstructed face", "series": "The coverage changes, through 2, 4, 6, 8, 12 and 18 in the cell.", "method": "Plane-wave PAW DFT in our DFT code, with a smooth cutoff centred on 570 eV, a Γ-centred 2×2 mesh, a dipole correction, and Gaussian smearing of 0.02 eV, extrapolated to zero. Slabs and gases were relaxed in r²SCAN+rVV10. RPBE, rev-vdW-DF2 and HSE06 are single points on the r²SCAN+rVV10 structures and lattice, and of those only rev-vdW-DF2 has dispersion. The cell keeps the untreated lattice, so a modified layer can be strained. Energies have no zero-point, thermal or spin–orbit terms, and none is a barrier. Each slab's energy had a search for lower electronic states, spin-polarised ones included (a lighter one in HSE06). Each gas is the lowest of a few shapes, in each functional's own lowest spin, which needn't be the measured ground state.", "starting_surface": "Ga₄₈N₄₈, over 98.6 Å². The slab was cut from the bulk crystal, with 4 bilayers and a bare, relaxed back. The lowest 2 are held.", "search": "Basin hopping with short anneals, on the learned potentials PET-MAD-XS and PET-MAD-S (1.6), which have no spin, tried 8,614 structures, with the added atoms on the surface, in its bonds and beneath it. From the lowest, 400 more were tried on another learned potential. In at least one round the lowest there didn't count, as part of its layer had come off or stood too high. The lowest structures on like materials, at a neighbouring coverage (after a further search) and with other added elements were also tried here, first on a learned potential. The structure shown was missed by this coverage's own search, and found by a further search from a neighbouring coverage's lowest. The surface's own atoms could move, but none was added or lost. A structure didn't count if a molecule had come off, if two like added atoms had bonded, if one lay among the held atoms, or if it stood over 6 Å above the starting top. DFT calculated 28 of them and relaxed 19, with PET-MAD-S choosing the optimiser's steps. DFT ranked them without spin, apart from the few that had a search for lower states, and then tried 4 of the others again with spin. The lowest in this cell needn't be the real surface's form, nor one that it can reach.", "known_errors": "This surface's values haven't been checked against measurements. On elemental metals, r²SCAN+rVV10 overbound 14 measured adatoms by a mean 12% of their bonds (0.41 eV), and RPBE erred by 5%. Against nine measured enthalpies of reactions among main-group gases, the bare electronic energies were off by a mean 2% (0.16 eV) in r²SCAN+rVV10, 8% in RPBE, 5% in rev-vdW-DF2 and 2% in HSE06. Against four of tungsten's fluorides, which also lack spin–orbit coupling, r²SCAN+rVV10 overbound by a mean 7% (0.9 eV). Removal energies haven't been checked against measurements, and aren't etch rates. They can jump by several eV between coverages, with how well the hole heals. Of about 1,600 whose remaining atoms another calculation also reached, a fifth were over 10% lower with the rest in its lowest known form. RPBE's removal energies can be far below the others'. In one test each on Si, TiN and HfO₂, relaxing the slabs in RPBE at its own volume raised them by 1, 5 and 19% (up to 0.65 eV), which closed under a fifth of that difference. A second search, twice as hard and from another seed, ended over 0.05 eV a cell above or below the first in 3 of 78 plain overlayers, and in 33 of 76 rebuilt layers. Those 33 differed by a median 3% of the mean reaction energy (0.04 eV), and four by over 10%. On the same structures and one k-point, VASP differed from our DFT code by a mean 0.7% in both 173 reaction energies (0.01 eV) and 100 removal energies (0.03 eV). Lower structures can still have been missed. A rebuilt layer's shift of levels depends on the structure that its search ended in, which all the methods share. In 76 such layers a second search moved it by a mean 22% (0.24 eV) in r²SCAN+rVV10, and by up to 2 eV, with a change of sign. It moved 78 plain overlayers' shifts by a mean 4%, and seven of those by 0.05 to 0.5 eV.", "lowest_structure_in_r²SCAN+rVV10": "Back bonds broken in the cell: 11. Added atoms that lie beneath a neighbour: 1. Atoms other than H, N, O, S and halogens that lie over 1.2 Å from the starting places that they best match: 1 Ga (up to 4.1 Å; 1 lifted by over 1.5 Å, and at most 2.5). New bonds among the surface's own atoms: 2 N–N and 1 Ga–N. Formed, and still on the surface: 1 N₃.", "reaction_energies_eV (negative is downhill)": [{"reaction": "1/2 F₂(g) → F(surface)", "mean_from_the_starting_surface": {"r²SCAN+rVV10": -3.41, "RPBE": -3.15, "rev-vdW-DF2": -3.28, "HSE06": -3.3}, "methods_on_its_sign": "they agree", "mean_from_4_to_6_in_the_cell": {"r²SCAN+rVV10": -3.44, "RPBE": -3.16, "rev-vdW-DF2": -3.31, "HSE06": -3.33}}, {"reaction": "F(g) → F(surface)", "mean_from_the_starting_surface": {"r²SCAN+rVV10": -4.27, "RPBE": -4.13, "rev-vdW-DF2": -4.46, "HSE06": -4.07}, "methods_on_its_sign": "they agree"}, {"reaction": "HF(g) → F(surface) + 1/2 H₂(g)", "mean_from_the_starting_surface": {"r²SCAN+rVV10": -0.6, "RPBE": -0.45, "rev-vdW-DF2": -0.57, "HSE06": -0.39}, "methods_on_its_sign": "they agree"}], "taking_off_an_atom": {"about": "The energy to take one atom of the surface into the gas, alone or with ligands from within 5 Å. PET-MAD-S ranked up to 12 unlike atoms that have enough within that reach, mostly with only their own and the nearest others, and DFT relaxed what the easiest of those left behind. That had no further search, so each value is an upper bound on its reaction's energy in this cell. A lone atom was taken from a modified site. Bonds and moves are net changes, since a like atom can drop into the hole. Only these products were tried.", "from_this_surface": [{"leaves_as": "GaF₃(g)", "its_unpaired_electrons_in_r²SCAN+rVV10": 0, "energy_eV": {"r²SCAN+rVV10": 5.16, "RPBE": 3.61, "rev-vdW-DF2": 4.7, "HSE06": 4.55}, "methods_on_the_sign": "they agree", "bonds_cut": {"Ga–N": 1, "Ga–F": 4}, "net_bonds_gained_by_the_rest": {"Ga–Ga": 1}, "its_ligands": "It had none of its 3 ligands, and took 3 from other atoms.", "atoms_tried": 6, "largest_move_of_the_rest_Å": 1.14, "with_the_rest_in_its_lowest_known_form": {"about": "Another calculation reached a lower structure of the remaining atoms, by taking GaF₃ off the surface with added F (6 in the cell), in another structure of that surface. Getting there from this one may take several hops, which weren't calculated.", "energy_eV": {"r²SCAN+rVV10": 4.42, "RPBE": 3.72, "rev-vdW-DF2": 4.19, "HSE06": 3.96}}}]}, "the_modified_layer": {"about": "All in r²SCAN+rVV10, as means over each group. For the surface's own atoms, two numbers are the values before and after the modification. Bonds are judged by distance. A back bond joins two of the starting surface's atoms, other than H and terminal groups, and counts as broken once it's 25% longer, its N is within 1.2 Å of another, or another atom has gone into it. ICOHP (more negative for a stronger covalent bond, and not a bond energy) and the bond order ICOBI come from our DFT code's own, still provisional projection, and compare only between bonds of the same elements. Bader's charges are left out where their basins are in doubt. Löwdin's depend on the projection, and show only trends.", "added_atoms": [{"atoms": "3 F, bonded to 2 Ga", "height_over_those_Å": 0.9, "Bader_charge_e": -0.77, "Löwdin_charge_e": -0.43, "F–Ga": {"length_Å": 1.938, "range_Å": [1.9, 1.97], "ICOHP_eV": -4.37, "ICOBI": 0.39}}, {"atoms": "2 F, bonded to 1 Ga", "height_over_those_Å": 1.31, "Bader_charge_e": -0.76, "Löwdin_charge_e": -0.48, "F–Ga": {"length_Å": 1.782, "ICOHP_eV": -6.66, "ICOBI": 0.61}}, {"atoms": "1 F, bonded to 3 Ga, with at least one of those over 0.6 Å above it", "height_over_those_Å": 0.13, "Bader_charge_e": -0.8, "Löwdin_charge_e": -0.41, "F–Ga": {"length_Å": 2.089, "range_Å": [1.98, 2.2], "ICOHP_eV": -3.03, "ICOBI": 0.27}}], "lowest_and_highest_added_atom_over_the_starting_top_Å": [-1.16, 1.76], "mean_distance_to_the_nearest_like_added_atom_Å": {"F": 3.02}, "the_surface's_atoms": [{"atoms": "9 Ga, bonded to 1 F of the added atoms", "rise_Å": 0.06, "Bader_charge_e": [1.63, 1.74], "change_of_Löwdin_charge_e": 0.09, "back_bonds_an_atom": {"before": 3.7, "kept": 2.9, "broken": 0.8}, "kept_back_bonds": {"to": "N", "length_Å": [1.915, 1.906], "ICOHP_eV": [-6.08, -6.18], "ICOBI": [0.731, 0.728]}}, {"atoms": "1 Ga, bonded to 2 F of the added atoms", "rise_Å": 0.7, "Bader_charge_e": [1.55, 1.87], "change_of_Löwdin_charge_e": 0.24, "back_bonds_an_atom": {"before": 3.0, "kept": 2.0, "broken": 1.0}, "kept_back_bonds": {"to": "N", "length_Å": [1.852, 1.913], "ICOHP_eV": [-6.98, -5.95], "ICOBI": [0.903, 0.718]}}], "broken_back_bonds_in_the_cell": 11}, "levels_eV": {"about": "The edges are the highest filled and lowest empty levels on the mesh, from the vacuum over the top face. The whole slab's are often states of its untreated back, so the upper half's take only levels with a third or more of their weight above about the starting slab's middle, and can jump by 1 eV or more as a level crosses that share. They are a thin slab's, which may be surface states, and aren't the bulk's ionisation energy or electron affinity.", "edges": {"r²SCAN+rVV10": {"before": {"whole_slab": [-5.87, -3.91], "upper_half": [-5.87, -3.91]}, "after": {"whole_slab": [-6.63, -5.16], "upper_half": [-6.63, -4.22]}}, "HSE06": {"before": {"whole_slab": [-6.27, -3.46], "upper_half": [-6.27, -3.46]}, "after": {"whole_slab": [-6.95, -4.86], "upper_half": [-6.95, -3.89]}}}, "rise_of_the_vacuum_level_over_the_held_atoms'_potential": {"r²SCAN+rVV10": 1.42, "RPBE": 1.37, "rev-vdW-DF2": 1.26, "HSE06": 1.58}}, "other_structures": {"others_that_r²SCAN+rVV10_relaxed_to_within_0.01_to_0.2_eV_a_cell": 4, "some_with_other_sites_or_bonds (which needn't be the next lowest)": [{"r²SCAN+rVV10_energy_above_this_one_eV_a_cell": 0.09, "added_atoms": "3 F bonded to 1 Ga; 1 F bonded to 2 Ga; 1 F bonded to 3 Ga; 1 F bonded to 3 Ga, with at least one of those over 0.6 Å above it. Broken bonds of the surface's own: 10. New ones: 3."}, {"r²SCAN+rVV10_energy_above_this_one_eV_a_cell": 0.16, "added_atoms": "3 F bonded to 1 Ga; 3 F bonded to 2 Ga. Broken bonds of the surface's own: 9. New ones: 4."}, {"r²SCAN+rVV10_energy_above_this_one_eV_a_cell": 0.16, "added_atoms": "4 F bonded to 2 Ga; 2 F bonded to 1 Ga. Broken bonds of the surface's own: 8. New ones: 3."}]}, "structure": {"about": "Relaxed in r²SCAN+rVV10, in Cartesian Å, and without its 48 deepest atoms.", "cell": [[10.845, 0.0, 0.0], [-4.937, 9.095, 0.0], [0.0, 0.0, 29.0]], "added": ["F -2.27 7.26 12.89", "F 6.50 0.50 12.69", "F 9.34 1.18 12.45", "F -0.80 4.80 10.92", "F 1.97 3.22 10.09", "F -0.83 1.64 9.97"], "others": ["N 3.03 1.67 13.76", "Ga 1.12 0.12 13.35", "N 2.99 2.73 13.34", "N 2.93 3.88 13.00", "Ga 7.82 1.46 11.59", "Ga 3.03 4.70 11.33", "N 1.66 0.20 11.17", "N 7.28 3.17 11.16", "Ga -2.33 7.60 11.13", "Ga 5.43 0.11 11.12", "N 2.04 6.21 11.09", "N 4.84 7.71 11.06", "N 4.47 1.70 11.04", "Ga 5.72 6.14 10.88", "Ga 3.11 7.57 10.32", "Ga 5.59 2.99 10.32", "N -0.59 7.77 10.31", "Ga 5.93 9.00 10.31", "Ga 2.85 1.35 10.29", "N 4.64 4.70 10.28", "Ga 8.28 4.41 10.27", "Ga 0.42 6.13 10.26", "N -3.34 6.20 10.23", "N 7.16 0.19 10.23", "Ga 6.84 0.78 8.44", "Ga -0.89 8.35 8.42", "Ga 4.32 5.31 8.41", "N 0.61 5.51 8.40", "N -2.16 3.99 8.40", "N -4.63 8.54 8.40", "N 3.41 7.02 8.39", "N 3.07 0.95 8.39", "N 5.89 2.49 8.39", "Ga -3.70 6.83 8.38", "Ga 1.53 3.85 8.26", "Ga 9.58 2.31 8.25", "Ga 4.20 2.26 7.52", "Ga 4.51 8.32 7.51", "Ga 1.73 6.85 7.50", "Ga 6.96 3.79 7.50", "Ga -1.09 5.33 7.50", "Ga 1.39 0.74 7.50", "N 6.04 5.51 7.49", "N 0.79 8.55 7.49", "N -2.00 7.04 7.49", "N 3.26 3.98 7.49", "N 0.48 2.47 7.48", "N 8.52 0.95 7.47"]}, "run_times": ["r²SCAN+rVV10 relaxation of the starting surface in our DFT code, with other functionals' single points (96 atoms): 776 s on 16 vCPUs (AMD EPYC).", "r²SCAN+rVV10 relaxations of a gas in our DFT code, with other functionals' single points, 5 runs (1 to 4 atoms): 29 to 1,851 s each on 8 vCPUs (AMD EPYC, Intel Xeon).", "relaxations with the treatment undone, on the learned potential PET-MAD-S (1.6): 23 s on 16 vCPUs (AMD EPYC 9755).", "HSE06 single points in our DFT code, from r²SCAN+rVV10's states, 2 runs (96 to 102 atoms): 29 to 58 s each on one H100.", "basin hopping on the learned potentials PET-MAD-XS and PET-MAD-S (1.6), 5 runs (102 atoms): 1,280 to 2,393 s each on 16 vCPUs (AMD EPYC, Intel Xeon).", "random changes to structures, with no calculation, 2 runs: 6 to 8 s each on 4 vCPUs (AMD EPYC).", "relaxations with a learned potential, and not DFT, 7 runs (102 atoms): 1 to 30 s each on one shared H100.", "r²SCAN+rVV10 relaxations of a coverage's candidates in our DFT code, with other functionals' single points, 7 runs (102 atoms): 581 to 2,099 s each on 16 vCPUs (AMD EPYC, AMD EPYC 9755, Intel Xeon 6975P-C).", "r²SCAN+rVV10 relaxations of the surfaces that products leave behind, in our DFT code, with other functionals' single points (98 atoms): 803 s on 16 vCPUs (AMD EPYC 9755)."]}